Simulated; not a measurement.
{"formula": "LaRh5P2", "space_group": "Immm", "property": "phonon-limited electrical resistivity", "method": {"name": "An attempt at harmonic phonons and their coupling to the electrons by linear response in r²SCAN, without spin–orbit coupling", "program": "dft", "known_error": "In our tests, several metals that have been made had an imaginary phonon in PBEsol, and of the 48 that didn't, three had one in r²SCAN."}, "values": {"resistivity_300K_microohm_cm": null}, "structure": {"cell": {"a": 3.934, "b": 6.731, "c": 9.495}, "sites": [["La", "2a", 0, 0, 0], ["Rh", "2d", 0.5, 0, 0.5], ["Rh", "8l", 0, 0.1999, 0.3482], ["P", "4j", 0.5, 0, 0.2618]], "relaxed_in": "r²SCAN", "starting_structure": "a calculated one from the Alexandria database"}, "ground_state": {"method": "r²SCAN", "program": "dft", "energy_above_hull_meV_per_atom": 1, "magnetic_order": "none"}, "notes_on_the_results": {"notes": ["No value is given. In r²SCAN it has an imaginary harmonic phonon, of 3.0i meV at q = (0, 0, 1) in the reciprocal axes of the cell that is given. The crystal may distort, or be held by its atoms' own motion, or the functional may be wrong. A mode this small can also come from too few k-points. In that phonon, Rh has 89% of the atoms' mean square displacement. That displacement is 89% along b and 11% along c. Of the mean square motion between Rh and its nearest neighbours (P), 4% is along the bonds and the rest across them."]}, "run_times": {"this_property": ["r²SCAN single point, 2 runs (8 atoms): 7 s (72 k-points) and 24 s (720 k-points) on 4 vCPUs (Intel Xeon).", "r²SCAN relaxation (8 atoms, 288 k-points, 4 steps): 10 s on 16 vCPUs (Intel Xeon).", "r²SCAN DFPT electron–phonon coupling with its ground state, Boltzmann resistivity and Eliashberg equations, stopped early after an imaginary phonon (8 atoms, 324 k-points, 12-point q-mesh): 2.7 min on 60 vCPUs (Intel Xeon).", "Together these used 2.8 vCPU-hours."]}}